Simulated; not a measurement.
{"formula": "C34H42Cl2N2", "space_group": "P-1", "property": "effective masses", "method": {"name": "r²SCAN+rVV10 without spin–orbit coupling or phonons, as the bare bands' conductivity masses, averaged over each edge's carriers at 300 K", "program": "The DFT code and BoltzTraP2 26.3.1"}, "notes": ["A carrier's mass is the harmonic mean over directions.", "The distance to the next band is the least at one k-point, among the states within 0.1 eV of the edge.", "A density-of-states mass gives the effective density of states at 300 K, and can lie under the conductivity mass where a band isn't parabolic.", "Values are capped at 50 mₑ. A heavier mass is only rough, and the interpolation's noise can make it far too light.", "Coordinates of k are in the reciprocal axes of the conventional cell.", "The remaining notes are on the crystal's structure and ground state.", "In a crystal of molecules, the gap in r²SCAN+rVV10 was typically 35 to 45% narrower than by G₀W₀ in our tests."], "values": {"electron_mass_mₑ": 14, "electron_masses_by_direction_mₑ": {"at 14° from [10−1]": 6.4, "at 17° from [101]": 18, "at 4° from the normal to the ac plane": "over 50"}, "electron_density_of_states_mass_mₑ": 8.0, "effective_density_of_conduction_states_at_300_K_per_cm3": 5.7e+20, "conduction_bottom_at": "zone-boundary point k = (0, 0.5, 0)", "distance_to_the_next_conduction_band_eV": 0.06, "hole_mass_mₑ": "over 50", "hole_masses_by_direction_mₑ": {"at 7° from the normal to the ac plane": "over 50", "at 4° from a": "over 50", "normal to the ab plane": "over 50"}, "hole_density_of_states_mass_mₑ": 19, "effective_density_of_valence_states_at_300_K_per_cm3": 2.1e+21, "valence_top_at": "zone-boundary point k = (0.5, 0, 0)", "distance_to_the_next_valence_band_eV": 0.15}, "structure": {"cell": {"a": 6.253, "b": 10.129, "c": 10.949, "alpha": 83.44, "beta": 81.84, "gamma": 83.48}, "sites": [["C", "2i", 0.001, 0.334, 0.3489], ["C", "2i", 0.0395, 0.9241, 0.5034], ["C", "2i", 0.0412, 0.5238, 0.7134], ["C", "2i", 0.0557, 0.5286, 0.8509], ["C", "2i", 0.1116, 0.8203, 0.3011], ["C", "2i", 0.1838, 0.7496, 0.6636], ["C", "2i", 0.1843, 0.8927, 0.3853], ["C", "2i", 0.1995, 0.7514, 0.8022], ["C", "2i", 0.2415, 0.6099, 0.8648], ["C", "2i", 0.2363, 0.7965, 0.1884], ["C", "2i", 0.2555, 0.4575, 0.6521], ["C", "2i", 0.3871, 0.9416, 0.3544], ["C", "2i", 0.3976, 0.6817, 0.6019], ["C", "2i", 0.4412, 0.5397, 0.6647], ["C", "2i", 0.4375, 0.8457, 0.1609], ["C", "2i", 0.4559, 0.5449, 0.8025], ["C", "2i", 0.4857, 0.0818, 0.757], ["H", "2i", 0.0147, 0.3382, 0.4471], ["H", "2i", 0.046, 0.218, 0.6764], ["H", "2i", 0.0475, 0.801, 0.8467], ["H", "2i", 0.0606, 0.9405, 0.6819], ["H", "2i", 0.0923, 0.5337, 0.2967], ["H", "2i", 0.0845, 0.427, 0.8958], ["H", "2i", 0.0978, 0.4265, 0.1028], ["H", "2i", 0.1077, 0.1277, 0.4919], ["H", "2i", 0.1553, 0.2856, 0.3065], ["H", "2i", 0.1775, 0.7407, 0.1235], ["H", "2i", 0.2526, 0.6139, 0.9631], ["H", "2i", 0.2456, 0.4494, 0.5542], ["H", "2i", 0.2881, 0.3559, 0.6963], ["H", "2i", 0.3308, 0.8108, 0.812], ["H", "2i", 0.3288, 0.0434, 0.7803], ["H", "2i", 0.3891, 0.6788, 0.5031], ["H", "2i", 0.4489, 0.9993, 0.4168], ["H", "2i", 0.4058, 0.5077, 0.3796], ["H", "2i", 0.4116, 0.3972, 0.1866], ["H", "2i", 0.4911, 0.4441, 0.8475], ["H", "2i", 0.4707, 0.2579, 0.3912], ["N", "2i", 0.1499, 0.8909, 0.6132], ["Cl", "2i", 0.4012, 0.1839, 0.9785]], "relaxed_in": "r²SCAN+rVV10", "starting_structure": "a measured one from the Crystallography Open Database"}, "ground_state": {"method": "r²SCAN+rVV10", "program": "dft", "energy_above_hull_meV_per_atom": 142, "magnetic_order": "none"}, "notes_on_the_results": {"notes": ["Electrons, whose edge lies at the zone-boundary point k = (0, 0.5, 0): 6.42 mₑ at 14° from [10−1], 18.5 at 17° from [101] and 100 at 4° from the normal to the ac plane, with a harmonic mean of 13.7. Their density-of-states mass, with all bands and valleys, is 8.00 mₑ. At the edge's own wavevector, the next band lies 0.33 eV higher. Among the states within 0.1 eV of the edge, that vertical distance falls to about 0.06 eV.", "The valence band comes within 0.02 eV of its top at the zone-boundary point k = (0, 0.5, 0) too.", "Holes, whose edge lies at the zone-boundary point k = (0.5, 0, 0): 55 mₑ at 7° from the normal to the ac plane, 320 at 4° from a and 6200 normal to the ab plane, with a harmonic mean of 140. Their band comes within 0.02 eV of that edge at the zone-boundary point k = (0, 0.5, 0), where the gap counts as direct. Their density-of-states mass, with all bands and valleys, is 19.4 mₑ. At the edge's own wavevector, the next band lies 0.25 eV lower. Among the states within 0.1 eV of the edge, that vertical distance falls to about 0.15 eV."], "on_the_method": {"known_error": "We have no test on crystals of molecules or on bands as narrow as its electrons' and holes', whose masses depend strongly on the functional, and whose real carriers often hop as small polarons."}}, "run_times": {"this_property": ["r²SCAN+rVV10 single point with band energies, 4 runs (80 atoms, 18 k-points): from 13 s (bands at 38 k-points) to 61 s (bands at 320 k-points) on 16 vCPUs (AMD EPYC), summing to 2.9 min.", "BoltzTraP2, band interpolation and Boltzmann transport (80 atoms, 6 bands, 286 irreducible k-points): 6 s on 4 vCPUs (AMD EPYC).", "Together these used 46 vCPU-minutes."]}}